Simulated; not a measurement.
{"formula": "K4InI5", "space_group": "R-3m", "property": "relaxed structure and formation energy", "method": {"name": "r²SCAN+rVV10", "program": "our DFT code"}, "notes": ["A learned potential took the relaxation's first steps, and DFT finished it. No distortion of lower symmetry was looked for, except any that an order of spins or orbitals brings, so the crystal may be unstable against one.", "The values with spin–orbit coupling rest on a further run, with no atom moved. All the others leave it out. In our tests on six compounds, our DFT code and VASP differed by 0.01 eV per atom on average in the coupling's effect on the formation energy.", "The hull is built from a list of measured and predicted phases of these elements, in the same method. Most of those were relaxed by a learned potential and then loosely by DFT, which in a few left the potential's cell as it was.", "A label such as K1 counts that element's sites, in the structure's order.", "The formation energy is relative to bcc K, fcc In and solid I₂.", "The gap of a halide in r²SCAN+rVV10 is typically 25 to 35% too narrow, by our tests."], "values": {"formation_energy_eV_per_atom": -1.442, "energy_above_hull_meV_per_atom": 17, "cohesive_energy_eV_per_atom": 2.8, "band_gap_eV": 2.94, "gap_is_direct": false, "least_direct_gap_eV": 3.09, "density_g_per_cm3": 3.52, "volume_Å3_per_atom": 42.72, "magnetic_order": "none", "formation_energy_with_spin_orbit_eV_per_atom": -1.427, "band_gap_with_spin_orbit_eV": 2.87, "least_direct_gap_with_spin_orbit_eV": 2.99, "dimensions_of_bonding": 3, "is_polar": false, "nearest_neighbours_Å": {"In–I": 3.49, "K–I": 3.49}, "neighbours": {"K1": "6 I at 3.50 Å [KI₆ octahedron]", "K2": "6 I (3 at 3.49 and 3 at 3.50 Å) [KI₆ octahedron]", "In": "6 I at 3.49 Å [InI₆ octahedron]", "I1": "6 K at 3.50 Å", "I2": "6 K at 3.50 Å", "I3": "3 In at 3.49 Å and 3 K at 3.49 Å"}, "lowest_mixture_of_other_formulas": [{"formula": "KI", "space_group": "Fm-3m", "share_of_atoms": 0.8, "formation_energy_eV_per_atom": -1.693, "structure_is_from": "the Materials Project"}, {"formula": "InI", "space_group": "Cmcm", "share_of_atoms": 0.2, "formation_energy_eV_per_atom": -0.522, "structure_is_from": "the Materials Project"}], "energy_above_that_mixture_meV_per_atom": 17}, "structure": {"cell": {"a": 4.94, "c": 60.641}, "sites": [["K", "6c", 0, 0, 0.2001], ["K", "6c", 0, 0, 0.3997], ["In", "3a", 0, 0, 0], ["I", "3b", 0, 0, 0.5], ["I", "6c", 0, 0, 0.0998], ["I", "6c", 0, 0, 0.3003]], "relaxed_in": "r²SCAN+rVV10", "before_relaxation": {"source": "a calculated one from the Alexandria database", "space_group": "R-3m", "cell": {"a": 5.05, "c": 61.878}, "sites": [["K", "6c", 0, 0, 0.2002], ["K", "6c", 0, 0, 0.3994], ["In", "3a", 0, 0, 0], ["I", "3b", 0, 0, 0.5], ["I", "6c", 0, 0, 0.0996], ["I", "6c", 0, 0, 0.3007]]}}, "notes_on_the_results": {"notes": ["Through its 6 I, In shares edges with 6 In. That count leaves out K.", "Another structure of this formula, one from Alexandria in space group I4/mmm, lies 3 meV per atom below the crystal, which counts as a tie, and has nearly the same volume.", "No moments survive from a start with parallel spins.", "The band gap is indirect, from a point near k = (0.13, 0.13, 1) to the zone-boundary point k = (0, 0, 1.5). The least direct gap lies at the zone-boundary point k = (0, 0, 1.5). Here k is in the reciprocal axes of the conventional cell."], "on_the_method": {"known_error": "On compounds with a large volume per atom in our tests, it missed measured formation enthalpies by 0.06 eV per atom and volumes by 1.7% on average. Its competing phases and elements may have used any of our builds. Put on one zero, their energies agreed within 0.13 meV per atom in nine of ten, but about one magnetic run in fifty ended in another state."}}, "run_times": {"relaxation_and_ground_state": ["The learned potential PET-MAD, first guess at the structure, which DFT may not use (10 atoms): 13 s on 4 vCPUs (AMD EPYC).", "Our DFT code, r²SCAN+rVV10 single point, 2 runs (10 atoms): 11 s (16 k-points) and 21 s (25 k-points, spin-polarised) on 4 vCPUs (Intel Xeon).", "Our DFT code, r²SCAN+rVV10 relaxation (10 atoms, 25 k-points, 4 steps): 19 s on 4 vCPUs (Intel Xeon).", "Our DFT code, r²SCAN+rVV10 relaxation (10 atoms, 121 k-points, 2 steps): 9 s on 16 vCPUs (Intel Xeon).", "Our DFT code, r²SCAN+rVV10 single point with band energies (10 atoms, 25 k-points, bands at 40 k-points): 4 s on 16 vCPUs (AMD EPYC).", "Our DFT code, r²SCAN+rVV10 single point with band energies, 2 runs (10 atoms, 25 k-points): 17 s (bands at 19 k-points) and 23 s (bands at 26 k-points) on 4 vCPUs (Intel Xeon).", "Our DFT code, r²SCAN+rVV10+SOC single point with band energies (10 atoms, 16 k-points, bands at 10 k-points): 11 s on 16 vCPUs (Intel Xeon).", "Together these used 13 vCPU-minutes."]}}